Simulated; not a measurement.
{"formula": "RbCoMnCl6", "space_group": "P1", "property": "magnetic ordering temperature, exchange couplings and magnons", "method": {"name": "r²SCAN+U+rVV10 (U = 2.3 eV on Co and 1.7 eV on Mn) fit to collinear orders' energies, with a classical Monte Carlo", "program": "The DFT code and UppASD 6.0.2", "known_error": "On oxides and fluorides with a U it was mostly too low, and came within a quarter of the measured ordering temperature for 7 of 9 in our first test but only 1 of 11 in a second, where it gave 0.1 to 2 times the measured one, and it was far too high for a ferromagnetic iodide."}, "notes": ["These values belong to the calculated collinear order, which may well not be the real one, and another order would have others.", "The couplings are from the energies of collinear orders, with the relaxed crystal held. 16 runs were made, in cells of up to 18 atoms. The k-meshes have 36 to 80 points.", "The model leaves out anisotropy, which can hold a collinear order against a small gain.", "The Curie–Weiss temperature is much rougher than an ordering temperature, and can have the wrong sign where couplings compete.", "A coupling's neighbours are the number of such pairs that an atom of its first site has, on average.", "With a U the couplings and magnons may still be too strong. Classical spins order too low, which can hide that in the temperature.", "The remaining notes are on the crystal's structure and ground state.", "In our tests on five chlorides and bromides, the gap in r²SCAN with a U was up to 1.5 eV too narrow.", "r²SCAN+U+rVV10 can choose the wrong magnetic order, or give one to a crystal that really has none."], "caution": "The crystal's structure or ground state is in some doubt; see the notes after the results.", "structure": {"cell": {"a": 6.189, "b": 6.175, "c": 7.291, "alpha": 91.13, "beta": 88.47, "gamma": 62.84}, "sites": [["Rb", "1a", 0, 0, 0], ["Co", "1a", 0.3338, 0.3255, 0.5023], ["Mn", "1a", 0.676, 0.6736, 0.4989], ["Cl", "1a", 0.0089, 0.3805, 0.7062], ["Cl", "1a", 0.3745, 1.0098, 0.2948], ["Cl", "1a", 0.3819, 0.6457, 0.6855], ["Cl", "1a", 0.6443, 0.3811, 0.3135], ["Cl", "1a", 0.6467, 1.0044, 0.6777], ["Cl", "1a", 1.0043, 0.6396, 0.3192]], "relaxed_in": "r²SCAN+U+rVV10 (U = 2.3 eV on Co and 1.7 eV on Mn)", "starting_structure": "a calculated one from the Alexandria database"}, "values": {"neel_temperature_K": null, "mean_field_temperature_K": null, "curie_weiss_temperature_K": 9.8, "model_keeps_the_order": false, "magnon_bandwidth_meV": null, "mean_spins_with_what_they_induce_μB": {"Co": 3.0, "Mn": 4.0}, "chief_couplings": [{"pair": "Co–Mn", "distance_Å": 3.59, "neighbours": 1, "spins": "opposed", "J_meV": -1.76}, {"pair": "Co–Mn", "distance_Å": 3.64, "neighbours": 1, "spins": "parallel", "J_meV": 4.41}, {"pair": "Co–Mn", "distance_Å": 3.64, "neighbours": 1, "spins": "opposed", "J_meV": -1.28}, {"pair": "Co–Co", "distance_Å": 6.18, "neighbours": 2, "spins": "opposed", "J_meV": 0.11}, {"pair": "Co–Co", "distance_Å": 6.18, "neighbours": 2, "spins": "opposed", "J_meV": 0.09}, {"pair": "Co–Co", "distance_Å": 7.29, "neighbours": 2, "spins": "parallel", "J_meV": -0.12}, {"pair": "Mn–Mn", "distance_Å": 6.18, "neighbours": 2, "spins": "opposed", "J_meV": 0.57}, {"pair": "Mn–Mn", "distance_Å": 6.18, "neighbours": 2, "spins": "opposed", "J_meV": 0.34}]}, "ground_state": {"method": "r²SCAN+U+rVV10", "program": "dft", "energy_above_hull_meV_per_atom": 55, "magnetic_order": "antiferromagnetic"}, "notes_on_the_results": {"notes": ["They are fitted to E = −Σ J e·e over pairs of unit vectors, so a positive J favours parallel spins. There are 8 couplings, out to 7.3 Å, which take in those of longer bonds. The fit has no separate term for 4 bonds within that reach, the shortest at 6.45 Å, so their couplings are either missing or taken in by others. The fit misses the energies by 0.04 meV per spin, where those energies span 7.4 meV per spin.", "All of one atom's couplings add up to: Co +6.81, Mn +5.62 meV. In such a sum each counts as positive where it favours this order. In the model, parallel spins lie 1.9 meV per spin above this order, with the structure held.", "Cooled in UppASD, the model ends in another collinear order, 0.12 meV per spin below this order. That gain is 3.8% of the cooled state's energy. In that state the Co–Co pairs at 7.29 Å that are parallel in this order have a mean cosine of −1.00.", "In a classical Monte Carlo (UppASD) the cooled state orders at 7.6 K, against 25 K in mean field. Since that state isn't the collinear order that was calculated, neither of its temperatures is given as a value.", "With the same couplings, quantum spins that all had one S would have mean-field and Curie–Weiss temperatures (S + 1)/S times as large as these classical ones. But the model's moments differ in size, and if the real spins do too, no such factor holds.", "The remaining notes are on the crystal's structure and ground state.", "The crystal's relaxation moved far from the starting structure.", "The crystal's structure is within 0.1 Å of space group C2."]}, "run_times": {"this_property": ["r²SCAN+U+rVV10 single point, 16 runs (spin-polarised): from 14 s to 66 s (both of those: 18 atoms, 45 k-points) on 16 vCPUs, summing to 8.5 min.", "UppASD, classical Heisenberg Monte Carlo temperature scan with the model's ground state (4 spins and 16 couplings per cell, supercells of some thousands of spins): 27 s on 16 vCPUs (Intel Xeon).", "Together these used 2.4 vCPU-hours."]}}